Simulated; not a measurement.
{"title": "Later ligand exchange, on hydroxylated α-Al₂O₃(0001), with 15.3 bridging OH per nm²: first SiH₂I₂ binds at O–H and loses I as HI; and in this step the grafted group loses I as HI to another O–H", "sort": "later ligand exchange", "process": "Steps of this sort occur in a precursor's half-cycle of atomic layer deposition. These molecules and this surface are one of many combinations that were calculated for comparison, and need not be a working process.", "equation": "O–H* + O–SiH₂I* → (O)₂SiH₂* + HI", "notation": "A star marks what is bound to the surface. The atoms before a grafted atom count the surface's hydrogens that its ligands have taken, and it may be bonded to more.", "surface": "hydroxylated α-Al₂O₃(0001), with 15.3 bridging OH per nm², carrying the product of O–H* + SiH₂I₂ → O–SiH₂I* + HI. Its Si atom is bonded to one O of the face's own", "molecules": ["SiH₂I₂, diiodosilane", "HI, hydrogen iodide"], "series": [{"series": "on several surfaces: first SiH₂I₂ binds at X–H and loses I as HI; and in this step the grafted group loses I as HI to another X–H", "what_changes": "the surface", "here": "hydroxylated α-Al₂O₃(0001), with 15.3 bridging OH per nm²"}, {"series": "on hydroxylated α-Al₂O₃(0001), with 15.3 bridging OH per nm²: first SiH₂L₂ binds at O–H and loses L as HL; and in this step the grafted group loses L as HL to another O–H", "what_changes": "the ligand L", "here": "I"}, {"series": "on hydroxylated α-Al₂O₃(0001), with 15.3 bridging OH per nm²: SiH₂I₂ loses one I after another, the first as it arrives from the gas", "what_changes": "the number of ligands already lost", "here": 1}], "method": {"slab": "The slab was cut from the bulk crystal, with 4 Al–O₃–Al layers, of which the lowest is held. Each outer Al was replaced by three H. Its back is bare and relaxed. The cell has r²SCAN+rVV10's own lattice constants. For this record DFT relaxed all but the 35 held atoms of the slab's 157 (Al₄₉SiH₂₂O₈₄I), in a periodic cell of 12.58 by 12.58 Å at 120° (1.37 nm²) that is 22.5 Å high.", "dft": "Plane-wave PAW DFT in our DFT code, with a cutoff of 540 eV (around which the plane waves fade out), the Γ point alone, Gaussian smearing of 0.01 eV and a dipole correction. Each gas is one molecule in a box, at the same cutoff. Structures were converged on r²SCAN+rVV10's own forces, to 0.03 eV/Å unless a doubt says otherwise, by our optimiser, in which a learned potential only chooses the next point. Each energy is then a single point with a search for lower electronic states, magnetic ones included. The values in HSE06-D3(BJ), rev-vdW-DF2, RPBE and ωB97M-V are such single points on r²SCAN+rVV10's structures, and not those methods' own minima or saddles. RPBE has no dispersion term, so can put a state that dispersion binds, as it does a large adsorbed molecule, far too high.", "search": "Paths were searched with the potential PET-MAD (PET-MAD-S 1.6, learned from r²SCAN without spin), with D3(BJ) added. From 9 choices of reacting atoms it relaxed 205 poses with the bonds half made, tried to climb from 38 of them to saddles, and drove the bonds from 20 other starts, and found 10 paths, repeats included. The choices were of these sorts: at an OH bonded to two Al, with that group's own hydrogen; at an OH bonded to two Al, with the proton of a neighbour, an OH bonded to two Al. A second learned potential made 141 further searches for saddles. 7 of the lowest paths were then tried in DFT. The record gives one that runs downhill from the gas if there is one, and otherwise the lowest, preferring those without side reactions. Each saddle has a negative curvature in DFT, and was followed down on both sides. A lower path, or another reaction altogether, may exist.", "zero_point_terms": "They are harmonic, from the vibrations of 12 atoms at and around the reacting bonds, with all the others held. Each is for r²SCAN+rVV10's own states, and needn't suit a method whose value is between others.", "warnings": "The optimiser's points go through the program's interface for dynamics, which can warn of a trajectory's energy whenever the search jumps to an unrelated structure. A real change of electronic state at a given structure shows against its single point, and is then listed as a doubt."}, "known_errors": ["This sort of step missed our check against measurements. Against 4 measured apparent activation energies, of silanes with silica's OH and of water with Al–CH₃, with zero-point terms added, r²SCAN+rVV10 was off by 0.27 eV on average (31% of their mean size), and too low in 2. On the same structures the error was 0.26 eV (30%) in HSE06-D3(BJ), 0.28 eV (33%) in rev-vdW-DF2, 0.48 eV (56%) in RPBE. Of 5 differences over 0.3 eV between those cases, r²SCAN+rVV10 had the right sign in 3, and was off by 0.45 eV (55%) on average. One reference was measured in supercritical CO₂, and one is our slope through two measured rates. No barrier of a metal precursor, or on a nitride, was checked. As a rough test of energies, one molecule's ligand exchanges in r²SCAN+rVV10 released this share of a whole cycle's measured heat, which includes the film's condensation: 72% for Al₂O₃.", "In 97 random steps of this kind, searched with one potential, a second search with twice the tries found a path more than 0.1 eV lower, or one with no barrier, in 16, where barriers averaged 0.9 eV. Three slower ones hadn't ended, and neither search can find a mechanism that wasn't among its routes.", "On our structures, mostly of non-metals, VASP's single points repeated 133 of r²SCAN+rVV10's barriers to 0.008 eV on average (1% of their mean size), and 159 reaction energies to 0.012 eV (1%). A finer k-mesh moved such values by under 0.01 eV on average (under 1%), and by 0.17 eV at most.", "Energies are electronic ones, extrapolated to no smearing, with no zero-point, thermal or entropy terms and no spin–orbit coupling. They hold for this slab and coverage, and the slab's size wasn't varied for this case."], "doubts": ["Some of these results are doubtful; see the notes after them."], "reacting_bonds": {"site_and_mechanism": "at an OH bonded to two Al, with the proton of a neighbour, an OH bonded to two Al", "bonds_to_form": ["H151–I157", "Si154–O114"], "bonds_to_break": ["O129–H151", "Si154–I157"]}, "outcome": "One saddle was found on the path. After that the atoms had to be dragged into the product's bonding, and fell out of it when they were let go, so the path's end is no minimum. The path's end lies 0.16 eV above the saddle, so the whole step needs more than its barrier. The path's largest rise is from intermediate 1 to the products apart.", "values": [{"quantity": "barrier, for a part of the step", "definition": "The energy of the saddle less that of the surface before the step. The path itself starts 0.40 eV above the latter, and no barrier between those two was calculated.", "eV": null}, {"quantity": "largest rise", "definition": "Each method's own largest rise from one state to a later one, between the reactants and the products, among the states that it calculated. In r²SCAN+rVV10 it's from intermediate 1 to the products apart. In RPBE it would be the barrier, and is left out.", "eV": {"r²SCAN+rVV10": 1.02, "HSE06-D3(BJ)": 1.15, "rev-vdW-DF2": 0.91, "RPBE": null, "ωB97M-V": 0.95}, "agreement": "The slab's 4 methods with dispersion span 0.24 eV, or 24% of r²SCAN+rVV10's value.", "zero_point_term_to_add_eV": {"r²SCAN+rVV10": -0.16}}, {"quantity": "reaction energy", "definition": "The energy of the products apart less that of the surface before the step. It's negative where the step releases energy. The surface after was relaxed from this path's end, and may not be in its lowest form.", "eV": {"r²SCAN+rVV10": 0.95, "HSE06-D3(BJ)": 1.04, "rev-vdW-DF2": 0.86, "RPBE": 0.44, "ωB97M-V": 0.9}, "agreement": "The slab's 4 methods with dispersion agree on the sign, and span 0.18 eV, or 19% of r²SCAN+rVV10's value. RPBE, without dispersion, has the same sign as r²SCAN+rVV10.", "zero_point_term_to_add_eV": {"r²SCAN+rVV10": -0.18}}, {"quantity": "reaction energy to the lowest product found", "definition": "The same equation's energy, to the lowest product of a separate search over sites and conformers, which a learned potential proposed and DFT relaxed. No path to that product was calculated. This case's series take this value. Its route or site, before it relaxed: at an OH bonded to two Al, with that group's own hydrogen. In it O124 is bonded to Si154, Al110 and Al103; Si154 is bonded to H155, H156, O124 and O128.", "eV": {"r²SCAN+rVV10": 0.62, "HSE06-D3(BJ)": 0.75, "rev-vdW-DF2": 0.53, "RPBE": 0.17, "ωB97M-V": 0.56}, "agreement": "The slab's 4 methods with dispersion agree on the sign, and span 0.22 eV, or 35% of r²SCAN+rVV10's value. RPBE, without dispersion, has the same sign as r²SCAN+rVV10."}], "notes": ["Where two minima follow each other on the path, the saddle between them wasn't located. They can differ in conformation or in bonding.", "No rate is given, since the barrier or the vibrations that were calculated don't support one."], "states": {"about": "All of these are r²SCAN+rVV10's, unless a key names another method. An atom's number is its place in the cell, and a bonded neighbour is any atom within about 1.3 times the sum of the covalent radii, which at a saddle can be a mere contact. Energies count from the surface before the step, with any arriving gas far away. An imaginary wavenumber is from DFT's curvature along a direction that the optimiser's model gave, so its size is a lower limit. Stiff vibrations are the harmonic ones above 1300 cm⁻¹, of the atoms around the reacting bonds alone. A slab's gap and edges are those of the whole thin slab at its k-points, surface states and underside included, so they aren't the material's own. Where a molecule has no bound empty level, its LUMO is a state of its box. The dipole is the whole cell's, and is positive where its positive end is on top.", "in_order": [{"state": "the surface before the step", "is": "a minimum", "energy_eV": 0.0, "lengths_Å": {"H151–I157": 7.23, "Si154–O114": 2.45, "O129–H151": 0.97, "Si154–I157": 2.56}, "stiff_vibrations_per_cm": [2191, 2321, 3600, 3753], "bonded_neighbours_Å": {"O114": "H135 0.96, Al110 1.85, Al100 1.96", "O129": "H151 0.97, Al110 1.82, Al101 1.91", "H151": "O129 0.97", "Si154": "H155 1.46, H156 1.48, O128 1.62, I157 2.56", "I157": "Si154 2.56"}, "bader_charges_e": {"O114": -1.46, "O129": -1.5, "H151": 0.63, "Si154": 2.86, "I157": -0.65}, "gap_eV": {"r²SCAN+rVV10": 5.38, "HSE06-D3(BJ)": 5.98}, "band_edges_from_the_vacuum_eV": {"r²SCAN+rVV10": {"highest_filled": -6.38, "lowest_empty": -1.01}, "HSE06-D3(BJ)": {"highest_filled": -6.99, "lowest_empty": -1.02}}, "dipole_e_Å": 0.22}, {"state": "the path's start", "is": "a minimum", "energy_eV": 0.4, "lengths_Å": {"H151–I157": 4.64, "Si154–O114": 3.04, "O129–H151": 0.96, "Si154–I157": 2.48}}, {"state": "the saddle", "is": "a saddle", "energy_eV": 0.67, "lengths_Å": {"H151–I157": 2.81, "Si154–O114": 2.28, "O129–H151": 0.96, "Si154–I157": 2.56}, "angles_deg": {"O129–H151–I157": 141, "Si154–I157–H151": 96, "I157–Si154–O114": 84}, "imaginary_wavenumber_per_cm": 88, "stiff_vibrations_per_cm": [2134, 2175, 3746, 3767], "bonded_neighbours_Å": {"O114": "H135 0.96, Al110 1.88, Al100 1.99, Si154 2.28", "O129": "H151 0.96, Al110 1.81, Al101 1.91", "H151": "O129 0.96", "Si154": "H155 1.48, H156 1.49, O128 1.64, O114 2.28, I157 2.56", "I157": "Si154 2.56"}, "bader_charges_e": {"O114": -1.46, "O129": -1.46, "H151": 0.58, "Si154": 2.81, "I157": -0.58}, "gap_eV": {"r²SCAN+rVV10": 4.57, "HSE06-D3(BJ)": 5.26}, "dipole_e_Å": 0.14}, {"state": "intermediate 1", "is": "a minimum", "energy_eV": -0.07, "lengths_Å": {"H151–I157": 2.51, "Si154–O114": 1.7, "O129–H151": 0.97, "Si154–I157": 4.1}, "stiff_vibrations_per_cm": [2258, 2272, 2965, 3497], "bonded_neighbours_Å": {"O114": "H135 1.01, Si154 1.70, Al110 1.99", "O129": "H151 0.97, Al110 1.79, Al101 1.90", "H151": "O129 0.97", "Si154": "H156 1.47, H155 1.47, O128 1.62, O114 1.70", "I157": "none"}, "bader_charges_e": {"O114": -1.54, "O129": -1.49, "H151": 0.58, "Si154": 3.07, "I157": -0.71}, "gap_eV": {"r²SCAN+rVV10": 4.24, "HSE06-D3(BJ)": 4.65}, "dipole_e_Å": -0.48, "other_bonds_since_the_reactants": "Al100–O114 parted"}, {"state": "the path's end", "is": "no minimum, but the point to which the atoms were dragged", "energy_eV": 0.83, "lengths_Å": {"H151–I157": 1.87, "Si154–O114": 1.7, "O129–H151": 1.3, "Si154–I157": 4.22}, "other_bonds_since_the_reactants": "Al100–O114 parted"}, {"state": "the surface after the step", "is": "a minimum", "lengths_Å": {"Si154–O114": 1.65}, "stiff_vibrations_per_cm": [2192, 2222, 3852], "bonded_neighbours_Å": {"O114": "Si154 1.65, Al110 1.84, Al100 2.04", "O129": "H135 0.96, Al110 1.82, Al101 1.93", "Si154": "H155 1.48, H156 1.48, O128 1.63, O114 1.65, Al100 2.66"}, "bader_charges_e": {"O114": -1.7, "O129": -1.43, "Si154": 3.09}, "gap_eV": {"r²SCAN+rVV10": 5.35, "HSE06-D3(BJ)": 6.06}, "band_edges_from_the_vacuum_eV": {"r²SCAN+rVV10": {"highest_filled": -6.11, "lowest_empty": -0.76}, "HSE06-D3(BJ)": {"highest_filled": -6.86, "lowest_empty": -0.8}}, "dipole_e_Å": 0.43, "other_bonds_since_the_reactants": "O129–H135 formed, and O114–H135 parted"}, {"state": "the leaving gas", "is": "a molecule of HI", "lengths_Å": {"H151–I157": 1.61}, "stiff_vibrations_per_cm": [2320], "bonded_neighbours_Å": {"H151": "I157 1.61", "I157": "H151 1.61"}, "bader_charges_e": {"H151": -0.06, "I157": 0.06}, "homo_lumo_gap_eV": {"r²SCAN+rVV10": 5.62, "HSE06-D3(BJ)": 6.19}}]}, "structures": {"about": "Positions in Å of the reacting groups and the atoms that hold them, with the vacuum along +z. The slab is periodic in its plane, so two bonded atoms may be printed a cell apart. The minima and saddles are r²SCAN+rVV10's.", "the path's start": "Al100 1.76 5.20 11.41; Al101 0.92 9.84 11.38; Al110 2.77 7.76 11.71; O114 1.64 6.66 12.65; O128 3.16 4.62 12.75; O129 2.31 9.29 12.58; H135 0.83 7.18 12.72; H151 2.14 9.13 13.51; Si154 3.03 4.57 14.36; H155 1.73 5.03 14.89; H156 3.30 3.20 14.86; I157 4.65 5.89 15.68", "the saddle": "Al100 1.75 5.17 11.35; Al101 0.92 9.83 11.40; Al110 2.78 7.75 11.70; O114 1.72 6.60 12.73; O128 3.13 4.70 12.66; O129 2.32 9.26 12.59; H135 0.95 7.09 13.04; H151 2.27 9.16 13.54; Si154 2.89 5.27 14.17; H155 1.63 4.77 14.77; H156 4.01 4.61 14.90; I157 3.03 7.40 15.59", "the surface after the step": "Al100 1.76 5.20 11.29; Al101 0.90 9.84 11.40; Al110 2.73 7.76 11.73; O114 1.71 6.62 12.75; O128 3.15 4.63 12.72; O129 2.29 9.28 12.63; H135 1.93 9.00 13.48; Si154 2.44 5.60 13.83; H155 1.54 4.95 14.80; H156 3.46 6.29 14.67"}, "notes_on_the_results": {"doubts": ["By the surface after the step, O114–H135 parted too. The equation doesn't show that, and the energies include it.", "Another proposed path, which might be lower, came to nothing in DFT. It reacted in another way first."]}, "run_times": ["search for the lowest product with the learned potential PET-MAD and D3(BJ), 2 runs (157 to 159 atoms): 605 to 702 s each on 16 vCPUs (AMD EPYC).", "first guesses at the step's saddles with the learned potential PET-MAD and D3(BJ), 2 runs (157 to 159 atoms): 730 to 792 s each on 16 vCPUs (AMD EPYC).", "relaxations with a learned potential, and not DFT, 2 runs (155 to 157 atoms): 17 to 22 s each on one shared H100.", "checks of the proposed structures with the learned potential PET-MAD and D3(BJ), 3 runs (157 to 159 atoms): 38 to 253 s each on 8 vCPUs (AMD EPYC, Intel Xeon).", "r²SCAN+rVV10 relaxation in our DFT code, with the learned potential PET-MAD choosing the steps, 11 runs (154 to 157 atoms): 35 to 137 s each on 16 vCPUs (AMD EPYC, Intel Xeon).", "r²SCAN+rVV10 single point in our DFT code, with a search for lower electronic states, 15 runs (154 to 157 atoms): 46 to 201 s each on 16 vCPUs (AMD EPYC, Intel Xeon, Intel Xeon Platinum 8488C).", "r²SCAN+rVV10 relaxation of a molecule in our DFT code, with the learned potential PET-MAD choosing the steps, 2 runs (2 to 5 atoms): 15 to 21 s each on 8 vCPUs (AMD EPYC).", "r²SCAN+rVV10 single point of a molecule in our DFT code, with a search for lower electronic states, 2 runs (2 to 5 atoms): 17 to 27 s each on 8 vCPUs (AMD EPYC).", "search for the step's paths with the learned potential PET-MAD and D3(BJ) (157 atoms): 6,582 s on 16 vCPUs (Intel Xeon).", "searches for saddles and their ends with a learned potential, and not DFT, 3 runs (157 atoms): 26 to 456 s each on one shared H100.", "turning groups about their bonds, with no energies: 3 s on 4 vCPUs (AMD EPYC).", "r²SCAN+rVV10 search for saddles and their ends in our DFT code, with the learned potential PET-MAD choosing the steps (157 atoms): 6,191 s on 16 vCPUs (AMD EPYC).", "rev-vdW-DF2 single point in our DFT code, with a search for lower electronic states, 2 runs (155 to 157 atoms): 49 to 107 s each on 16 vCPUs (AMD EPYC, Intel Xeon).", "RPBE single point in our DFT code, with a search for lower electronic states, 2 runs (155 to 157 atoms): 32 to 56 s each on 16 vCPUs (Intel Xeon).", "HSE06-D3(BJ) single point in our DFT code, with a search for lower electronic states, 2 runs (155 to 157 atoms): 14 to 15 s each on one H100.", "ωB97M-V single point in our DFT code, with a search for lower electronic states, 2 runs (155 to 157 atoms): 21 to 40 s each on one H100.", "rev-vdW-DF2 single point of a molecule in our DFT code, with a search for lower electronic states (2 atoms): 17 s on 8 vCPUs (AMD EPYC).", "RPBE single point of a molecule in our DFT code, with a search for lower electronic states (2 atoms): 11 s on 8 vCPUs (AMD EPYC).", "HSE06-D3(BJ) single point of a molecule in our DFT code, with a search for lower electronic states (2 atoms): 21 s on 8 vCPUs (AMD EPYC).", "ωB97M-V single point of a molecule in our DFT code, with a search for lower electronic states (2 atoms): 64 s on 8 vCPUs (AMD EPYC).", "rev-vdW-DF2 single points on 3 structures in our DFT code, with a search for lower electronic states (157 atoms): 248 s on 16 vCPUs (Intel Xeon).", "RPBE single points on 3 structures in our DFT code, with a search for lower electronic states (157 atoms): 83 s on 16 vCPUs (AMD EPYC).", "HSE06-D3(BJ) single points on 3 structures in our DFT code, with a search for lower electronic states (157 atoms): 50 s on one H100.", "ωB97M-V single points on 3 structures in our DFT code, with a search for lower electronic states (157 atoms): 69 s on one H100.", "r²SCAN+rVV10 force constants by finite differences in our DFT code, 4 runs (155 to 157 atoms): 518 to 1,127 s each on 16 vCPUs (AMD EPYC, Intel Xeon).", "r²SCAN+rVV10 force constants by finite differences in our DFT code (2 atoms): 38 s on 8 vCPUs (AMD EPYC)."]}